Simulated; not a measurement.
{"formula": "Mg2IrIn", "space_group": "I-4m2", "property": "relaxed structure and formation energy", "method": {"name": "r²SCAN", "program": "our DFT code", "known_error": "On alloys and other crystals with few anions or none in our tests, it missed measured formation enthalpies by 0.05 eV per atom and volumes by 1.5% on average. Its competing phases and elements may have used any of our builds. Put on one zero, their energies agreed within 0.13 meV per atom in nine of ten, but about one magnetic run in fifty ended in another state."}, "notes": ["A learned potential took the relaxation's first steps, and DFT finished it. No distortion of lower symmetry was looked for, except any that an order of spins or orbitals brings, so the crystal may be unstable against one.", "The values with spin–orbit coupling rest on a further run, with no atom moved. All the others leave it out. In our tests on six compounds, our DFT code and VASP differed by 0.01 eV per atom on average in the coupling's effect on the formation energy.", "The hull is built from a list of measured and predicted phases of these elements, in the same method. Most of those were relaxed by a learned potential and then loosely by DFT, which in a few left the potential's cell as it was.", "In our tests the cohesive energies of 22 transition metals missed by 0.4 eV per atom on average, and a compound carries its elements' errors in proportion.", "The states at the Fermi level are averaged over about 0.1 eV.", "A label such as Mg1 counts that element's sites, in the structure's order.", "The formation energy is relative to hcp Mg, fcc Ir and tetragonal In."], "values": {"formation_energy_eV_per_atom": -0.316, "energy_above_hull_meV_per_atom": 63, "cohesive_energy_eV_per_atom": 3.55, "band_gap_eV": 0.0, "states_at_fermi_level_per_eV_per_atom": 0.34, "unenhanced_sommerfeld_coefficient_mJ_per_K2_per_mol_of_atoms": 0.79, "density_g_per_cm3": 8.51, "volume_Å3_per_atom": 17.36, "magnetic_order": "none", "formation_energy_with_spin_orbit_eV_per_atom": -0.306, "band_gap_with_spin_orbit_eV": 0.0, "states_at_fermi_level_with_spin_orbit_per_eV_per_atom": 0.34, "dimensions_of_bonding": 3, "is_polar": false, "nearest_neighbours_Å": {"Mg–In": 2.91, "Mg–Ir": 2.91, "Mg–Mg": 2.91}, "neighbours": {"Mg1": "4 Mg at 2.91 Å, 4 In at 2.91 Å and 4 Ir at 2.91 Å [cuboctahedron]", "Mg2": "4 Mg at 2.91 Å, 4 Ir at 2.91 Å and 4 In at 2.91 Å [cuboctahedron]", "Ir": "8 Mg at 2.91 Å and 4 In at 2.91 Å [cuboctahedron]", "In": "8 Mg at 2.91 Å and 4 Ir at 2.91 Å [cuboctahedron]"}, "lowest_mixture_of_other_formulas": [{"formula": "MgIrIn", "space_group": "P4_2/mmc", "share_of_atoms": 0.536, "formation_energy_eV_per_atom": -0.412, "structure_is_by_analogy": true}, {"formula": "Mg6IrIn2", "space_group": "P-62m", "share_of_atoms": 0.321, "formation_energy_eV_per_atom": -0.241, "structure_is_by_analogy": true}, {"formula": "Mg3Ir", "space_group": "P6_3cm", "share_of_atoms": 0.143, "formation_energy_eV_per_atom": -0.35, "structure_is_from": "the Materials Project"}], "energy_above_that_mixture_meV_per_atom": 32}, "structure": {"cell": {"a": 4.11, "c": 8.219}, "sites": [["Mg", "2a", 0, 0, 0], ["Mg", "2c", 0, 0.5, 0.25], ["Ir", "2b", 0, 0, 0.5], ["In", "2d", 0, 0.5, 0.75]], "relaxed_in": "r²SCAN", "before_relaxation": {"source": "a calculated one from the Alexandria database", "space_group": "I-4m2", "cell": {"a": 4.147, "c": 8.28}, "sites": [["Mg", "2a", 0, 0, 0], ["Mg", "2c", 0, 0.5, 0.25], ["Ir", "2b", 0, 0, 0.5], ["In", "2d", 0, 0.5, 0.75]]}}, "notes_on_the_results": {"notes": ["The crystal lies 63 meV per atom above another structure of this formula, one from OQMD in space group P6_3/mmc. That structure has a formation energy of −0.379 eV per atom and 19.1 Å³ per atom, and is listed with 8 atoms in its primitive cell. On its own mesh of k-points, that structure's gap is zero in r²SCAN.", "No moments survive from a start with parallel spins."]}, "run_times": {"relaxation_and_ground_state": ["The learned potential PET-MAD, first guess at the structure, which DFT may not use (4 atoms): 10 s on 4 vCPUs (AMD EPYC).", "Our DFT code, r²SCAN single point, 3 runs (4 atoms): from 6 s (432 k-points, spin-polarised, light settings) to 9 s (128 k-points, spin-polarised) on 4 vCPUs, summing to 23 s.", "Our DFT code, r²SCAN relaxation (4 atoms, 600 k-points, 7 steps): 17 s on 4 vCPUs (Intel Xeon).", "Our DFT code, r²SCAN relaxation (4 atoms, 3,200 k-points, 5 steps): 28 s on 16 vCPUs (Intel Xeon).", "Our DFT code, r²SCAN single point with band energies (4 atoms, 600 k-points, bands at 278 k-points): 18 s on 4 vCPUs (Intel Xeon).", "Our DFT code, r²SCAN single point with density of states (4 atoms, 2,025 k-points): 22 s on 4 vCPUs (Intel Xeon).", "Our DFT code, r²SCAN+SOC single point with density of states (4 atoms, 2,025 k-points): 17 s on 16 vCPUs (Intel Xeon).", "Together these used 18 vCPU-minutes."]}}